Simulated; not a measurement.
{"formula": "Mn3FeN3", "space_group": "P6_3/mmc", "property": "band gap", "method": {"name": "HSE06, without phonons or spin–orbit coupling", "program": "dft", "known_error": "In our tests HSE06 left no gap in two magnets that are measured to have one of about 1 eV or more."}, "notes": ["The calculation keeps the crystal's symmetry, so it could miss a gap that needs orbitals or charges to order, or atoms to pair.", "The remaining notes are on the crystal's structure and ground state.", "r²SCAN can give a metal moments that are too large, or that the real one lacks, and can choose the wrong order.", "r²SCAN's large moments on Mn made several metals' volumes over 5% too large in our tests.", "r²SCAN puts the magnetic metals Cr, Fe and Co too low in energy beside many of their compounds, so this crystal's energy above the hull may be too high."], "caution": "The crystal's structure or ground state is in some doubt; see the notes after the results.", "values": {"band_gap_eV": 0.0}, "structure": {"cell": {"a": 6.91, "c": 3.933}, "sites": [["Mn", "6h", 0.8335, 0.667, 0.25], ["Fe", "2c", "1/3", "2/3", 0.25], ["N", "6h", 0.1751, 0.3502, 0.25]], "relaxed_in": "r²SCAN", "starting_structure": "a calculated one from the Materials Project"}, "ground_state": {"method": "r²SCAN", "program": "dft", "energy_above_hull_meV_per_atom": 90, "band_gap_eV": 0.0, "magnetic_order": "antiferromagnetic"}, "notes_on_the_results": {"notes": ["The remaining notes are on the crystal's structure and ground state.", "In its magnetic order, a distortion shifts atoms by up to 0.08 Å, which is averaged out in the structure that is given."]}, "run_times": {"this_property": ["HSE06 single point with band energies, 2 runs (28 atoms, 4×4×4 k-mesh, bands at 8 k-points, spin-polarised): 1.7 to 1.9 min each on 32 vCPUs (AMD EPYC).", "PBEsol+U single point, 2 runs (28 atoms, 9 k-points, spin-polarised): 9 to 10 s each on 4 vCPUs (AMD EPYC).", "PBEsol+U search for the lowest filling of the orbitals (28 atoms, 9 k-points, spin-polarised, light settings): 9 s on 4 vCPUs (AMD EPYC).", "Together these used 1.9 vCPU-hours."]}}